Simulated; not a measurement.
{"formula": "GaAs", "space_group": "P6_3mc", "property": "spin–orbit splittings at the band edges", "method": {"name": "r²SCAN with spin–orbit coupling", "program": "dft", "known_error": "In our tests on 11 semiconductors with no atom heavier than tellurium, r²SCAN's split-off energies were typically 5% under the measured ones (in Carrier and Wei, arXiv:cond-mat/0403409), while its gaps are usually too narrow, and its spin splittings have had only one test against measurement (Sakano et al., arXiv:1205.3005)."}, "notes": ["The bands, and so the gap, were made self-consistent with spin–orbit coupling, with no atom moved."], "structure": {"cell": {"a": 3.994, "c": 6.587}, "sites": [["Ga", "2b", "1/3", "2/3", 0], ["As", "2b", "1/3", "2/3", 0.3739]], "relaxed_in": "r²SCAN", "starting_structure": "a calculated one from the Open Quantum Materials Database"}, "values": {"r²SCAN_gap_without_the_coupling_eV": 0.97, "r²SCAN_gap_with_the_coupling_eV": 0.86, "valence_top_at": "Γ", "conduction_bottom_at": "Γ", "valence_split_off_energy_eV": 0.33, "valence_spin_splitting_meV": 0, "valence_spin_splitting_coefficient_α_eV_Å": "under 0.05", "conduction_spin_splitting_meV": 0, "conduction_spin_splitting_coefficient_α_eV_Å": 0.11}, "measured": ["Measured on GaAs (zincblende, F-43m): band gap 1.4 eV.", "Measured on GaAs (F-43m): band gap 1.43 eV (bulk).", "Measured on GaAs (cubic, F-43m): band gap 1.42 eV (direct)."], "ground_state": {"method": "r²SCAN", "program": "dft", "energy_above_hull_meV_per_atom": 11, "magnetic_order": "none"}, "notes_on_the_results": {"notes": ["Without the coupling, the valence edge at Γ has three levels within 192 meV. With it, the second pair of levels there lies 103 meV lower than the first, and the third 422 meV lower. That fits one threefold level which the crystal field has split, with a split-off energy of 330 meV, though the levels' orbitals weren't examined.", "Without the coupling, the conduction edge isn't a threefold level that lies clear of the other bands, so it gets no split-off energy.", "Spins at the valence edge: the band's two branches lie within 1 meV of each other. Near Γ they have no splitting that is linear in k, or one with a coefficient under 0.05 eV Å.", "Spins at the conduction edge: the band's two branches lie within 1 meV of each other. Near Γ they part by 2αk, with a linear coefficient α of 0.11 eV Å across [0 0 1] and next to nothing along it. The spins circle round the point at right angles to k, in Rashba's pattern. Their component along any one axis makes up at most 50% of their squared length, with each direction of k weighted by its splitting squared.", "The remaining notes are on the crystal's structure and ground state.", "The crystal lies 11 meV per atom above another structure of this formula, a measured one (COD 9008845) in space group F-43m.", "At its size, the gap in r²SCAN is typically 20 to 40% too narrow, by our tests, and can be under half the real one."]}, "run_times": {"this_property": ["r²SCAN+SOC single point with band energies (4 atoms, 196 k-points, with a search for the band edges): 15 s on 16 vCPUs (AMD EPYC)."]}}